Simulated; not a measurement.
{"formula": "Zr3Ti", "space_group": "Imm2", "property": "plasma frequency and Fermi velocity", "method": {"name": "r²SCAN", "program": "The DFT code and BoltzTraP2 26.3.1", "known_error": "In our tests on 28 metals, its plasma frequencies missed the measured ones by 13% in the median and were mostly too high, most of all in the magnets Fe and FeSn, at 1.7 and 2.6 times the measured."}, "notes": ["BoltzTraP2 interpolated the bands from 372 irreducible k-points. The sums over the Fermi surface are at 300 K, without spin–orbit coupling. The plasma frequency is Drude's, unscreened. All electrons are taken to have one mean free path λ, which isn't calculated. Correlations that make electrons heavier are left out."], "caution": "The crystal's structure or ground state is in some doubt; see the notes after the results.", "values": {"plasma_frequency_eV": 3.71, "rms_fermi_velocity_1e5_m_per_s": 3.56, "resistivity_times_mean_free_path_1e-16_ohm_m2": 14.2, "lowest_plasma_frequency_eV": 3.56, "highest_plasma_frequency_eV": 3.81, "resistivity_times_mean_free_path_along_best_axis_1e-16_ohm_m2": 13.8, "resistivity_times_mean_free_path_along_worst_axis_1e-16_ohm_m2": 14.6}, "structure": {"cell": {"a": 3.184, "b": 10.058, "c": 5.493}, "sites": [["Zr", "2a", 0, 0, 0], ["Zr", "4d", 0, 0.2435, 0.3455], ["Ti", "2b", 0, 0.5, 0.0174]], "relaxed_in": "r²SCAN", "starting_structure": "a calculated one from the Alexandria database"}, "ground_state": {"method": "r²SCAN", "program": "dft", "energy_above_hull_meV_per_atom": 61, "magnetic_order": "none"}, "notes_on_the_results": {"notes": ["The plasma frequency is 3.81 eV along c, 3.76 along a and 3.56 along b, with a root mean square of 3.71. On their own k-mesh, these sums have 0.92 states per eV and atom at the Fermi level.", "The resistivity times λ is 13.8 × 10⁻¹⁶ Ω m² along b, 14.3 along c and 14.6 along a, with a harmonic mean of 14.2.", "The remaining notes are on the crystal's structure and ground state.", "Another structure of this formula, one built by analogy with a form of HfZr₃, in space group P6_3/mmc, lies 18 meV per atom below the crystal."]}, "run_times": {"this_property": ["r²SCAN single point with band energies, 3 runs (4 atoms, 480 k-points): from 17 s (bands at 159 k-points) to 26 s (bands at 320 k-points) on 4 vCPUs (Intel Xeon), summing to 64 s.", "BoltzTraP2, band interpolation and Boltzmann transport, 2 runs (4 atoms, 7 bands): 5 s (159 irreducible k-points) and 5 s (372 irreducible k-points) on 4 vCPUs (Intel Xeon).", "Together these used 4.9 vCPU-minutes."]}}